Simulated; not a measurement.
{"formula": "Ag6MgF12", "space_group": "R-3", "property": "magnetic ground state among collinear orders", "method": {"name": "r²SCAN", "program": "dft", "known_error": "On oxides and halides that come out as metals without a U in our tests, it told rightly whether a magnet has a net moment or is an antiferromagnet in 25 of 44, and gave moments to 32 of 38 that have no magnetic order. Its competing phases and elements may have used one too. Put on one zero, their energies agreed within 0.13 meV per atom in nine of ten, but about one magnetic run in fifty ended in another state."}, "notes": ["The moments are spins alone, and a site's is that within a sphere whose radius is about 0.4 of its atom's shortest bond.", "A label such as F1 counts that element's sites, in the structure's order.", "Without a U, r²SCAN can turn an insulating oxide or halide with moments into a metal.", "r²SCAN can give a metal moments that are too large, or that the real one lacks, and can choose the wrong order."], "caution": "Some of these results are doubtful; see the notes after them.", "structure": {"cell": {"a": 10.106, "c": 9.085}, "sites": [["Ag", "18f", 0.0547, 0.2565, 0.6573], ["Mg", "3a", 0, 0, 0], ["F", "18f", 0.0199, 0.2389, 0.4095], ["F", "18f", 0.0426, 0.1836, 0.8829]], "relaxed_in": "r²SCAN", "starting_structure": "a calculated one from the Alexandria database"}, "values": {"magnetic_order": "ferromagnetic", "kind_of_order_is_decided_in_this_method": true, "net_moment_μB_per_formula_unit": 4.0, "magnetisation_T": 0.17, "site_moments_μB": {"Ag": 0.42, "F1": 0.17, "F2": 0.07}, "spin_polarisation_at_fermi_level_percent": -100, "whole_band_gap_of_the_insulating_spin_eV": 3.04, "list_of_orders": [{"order": "parallel spins", "energy_meV_per_magnetic_atom": 0}, {"order": "spins opposed in 1/3 of the Ag–Ag pairs at 3.63 Å and none at 3.67 Å", "energy_meV_per_magnetic_atom": 6.9}, {"order": "spins opposed in none of the Ag–Ag pairs at 3.63 Å and 1/3 at 3.67 Å", "energy_meV_per_magnetic_atom": 10.8}, {"order": "spins opposed in half of the Ag–Ag pairs at 3.63 Å and none at 3.67 Å", "energy_meV_per_magnetic_atom": 12.6}, {"order": "spins opposed in all of the Ag–Ag pairs at 3.63 Å and none at 3.67 Å", "energy_meV_per_magnetic_atom": 27}]}, "ground_state": {"method": "r²SCAN", "program": "dft", "energy_above_hull_meV_per_atom": 25}, "notes_on_the_results": {"notes": ["By their coarse meshes of k-points, the list's energies can be several meV off.", "The polarisation is averaged over about 0.1 eV, and is negative since it favours the minority spin.", "This is the lowest state found from 12 collinear starts. The list's distances and energies, per Ag, are from rougher runs with fewer k-points, on the structure relaxed from parallel spins. With the two compared states relaxed and with the full k-points, the best other state lies 4.8 meV per Ag higher. The list leaves out further states, from +14.9 up.", "It is a half-metal, with its gap in the majority spin."]}}